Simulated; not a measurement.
{"material": "amorphous Zr₀.₈Ge₀.₂O₂ on 4H-SiC", "family": "amorphous insulators on GaN and silicon carbide", "design": {"channel": "4H-SiC", "host": "Zr", "guest": "Ge", "share": 0.2, "nitrogen": 0}, "what": "one periodic stack of amorphous Zr₀.₈Ge₀.₂O₂ and 4H-SiC(0001), with two interfaces", "formula": "Zr24C120Ge6H24O72Si120", "method": "Quenched from the melt with the learned potential PET-MAD, and partly relaxed in r²SCAN with the channel's inner planes held. The barriers use this stack's line-up, HSE06 edges for the channel, and dielectric-dependent PBE0 edges for the vibrating glass. The channel is two mirrored halves, whose backs are capped with hydrogen and face each other across a gap.", "check_against_measurements": {"summary": "Barriers for holes were compared with 18 photoemission values from three groups, mostly of simple oxides on GaN. A change of insulator within one group's values was 0.63 eV off, against 1.03 eV for predicting no change, but among the metal oxides alone it was hardly better than predicting no change. Barriers for electrons failed the same check (1.6 eV off, no better than no change), and oxynitrides, the interface's own dipole and the other properties are unchecked.", "properties": {"barrier for holes": {"bar": "missed, with an error in a change of 0.63 eV, where 0.5 was allowed and predicting no change gives 1.03", "least_change_taken_as_resolved": "0.65 eV"}}, "failed": {"barrier for electrons": "an error in a change of 1.63 eV, against a bar of 0.50 and 1.60 for predicting no change"}}, "known_limit": "Against 12 measured cases on GaN and SiC, ten of this method's conduction edges were within about 0.8 eV, as often high as low. MgO's was about 3 eV too low, and that of an oxide of Al and Ti 1.5 eV too high. So a change in the barrier for electrons between insulators was no better than predicting none.", "caveats": ["By our own rule, a cell is partly crystallised if its cations' strongest Bragg peak is over half a perfect crystal's. Glassy ones have 0.15 to 0.4 of it, and some lie between.", "The hybrid's gaps of these glasses can miss those of real films by about 2 eV either way. Silica's is 9.9 eV against a measured 8.9 (Afanas'ev and Stesmans, 2000), and MgO's barriers on GaN are 2.3 eV for holes and 0.1 for electrons, against a measured 1.2 and 2.8 (Supardan and colleagues, 2019)."], "quench_ps": 13.8, "partly_crystallised": false, "strongest_bragg_peak_of_the_cations": 0.343, "barriers_ev": {"electrons": 0.469, "holes": 2.24}, "r2scan_gap_at_one_k_point_ev": 2.511, "largest_force_left_ev_angstrom": 0.377, "structure_from_learned_potential": {"lattice_angstrom": [[9.228, 5.328, 0.0], [-9.228, 5.328, 0.0], [0.0, 0.0, 43.998]], "sites_fractional": [["Si", 0.0102, 0.5046, 0.6249], ["Si", 0.1712, 0.8377, 0.6243], ["Si", 0.006, 0.005, 0.6221], ["Si", 0.1748, 0.3386, 0.6233], ["Si", 0.343, 0.6715, 0.6233], ["Si", 0.3349, 0.1691, 0.6223], ["Si", 0.5059, 0.5031, 0.624], ["Si", 0.6723, 0.8377, 0.6217], ["Si", 0.5074, 0.0023, 0.6251], ["Si", 0.6695, 0.3309, 0.6245], ["Si", 0.8325, 0.6665, 0.6251], ["Si", 0.8423, 0.1703, 0.6232], ["C", 0.1738, 0.6716, 0.6095], ["C", 0.3397, 0.0031, 0.6096], ["C", 0.1709, 0.1714, 0.6076], ["C", 0.3401, 0.5037, 0.6087], ["C", 0.5048, 0.8377, 0.6084], ["C", 0.5047, 0.3357, 0.6091], ["C", 0.6699, 0.6682, 0.6088], ["C", 0.8389, 0.0029, 0.6078], ["C", 0.6719, 0.1672, 0.6093], ["C", 0.8379, 0.5011, 0.611], ["C", 0.0011, 0.8331, 0.6097], ["C", 0.0075, 0.3383, 0.6089], ["Si", 0.1678, 0.6675, 0.5664], ["Si", 0.3347, 0.0003, 0.5664], ["Si", 0.1672, 0.1677, 0.5654], ["Si", 0.3344, 0.5005, 0.5659], ["Si", 0.5003, 0.8344, 0.5658], ["Si", 0.5008, 0.3338, 0.5662], ["Si", 0.6671, 0.6665, 0.566], ["Si", 0.8343, 0.0006, 0.5655], ["Si", 0.6671, 0.1664, 0.5663], ["Si", 0.8342, 0.5001, 0.5669], ["Si", 0.9997, 0.8327, 0.5664], ["Si", 0.0013, 0.3343, 0.5661], ["C", 0.1667, 0.5, 0.5514], ["C", 0.3333, 0.8333, 0.5514], ["C", 0.1667, 1.0, 0.5514], ["C", 0.3333, 0.3333, 0.5514], ["C", 0.5, 0.6667, 0.5514], ["C", 0.5, 0.1667, 0.5514], ["C", 0.6667, 0.5, 0.5514], ["C", 0.8333, 0.8333, 0.5514], ["C", 0.6667, 1.0, 0.5514], ["C", 0.8333, 0.3333, 0.5514], ["C", 0.0, 0.6667, 0.5514], ["C", 0.0, 0.1667, 0.5514], ["Si", 0.1667, 0.5, 0.5084], ["Si", 0.3333, 0.8333, 0.5084], ["Si", 0.1667, 1.0, 0.5084], ["Si", 0.3333, 0.3333, 0.5084], ["Si", 0.5, 0.6667, 0.5084], ["Si", 0.5, 0.1667, 0.5084], ["Si", 0.6667, 0.5, 0.5084], ["Si", 0.8333, 0.8333, 0.5084], ["Si", 0.6667, 1.0, 0.5084], ["Si", 0.8333, 0.3333, 0.5084], ["Si", 0.0, 0.6667, 0.5084], ["Si", 0.0, 0.1667, 0.5084], ["C", 0.1667, 0.6667, 0.4941], ["C", 0.3333, 0.0, 0.4941], ["C", 0.1667, 0.1667, 0.4941], ["C", 0.3333, 0.5, 0.4941], ["C", 0.5, 0.8333, 0.4941], ["C", 0.5, 0.3333, 0.4941], ["C", 0.6667, 0.6667, 0.4941], ["C", 0.8333, 0.0, 0.4941], ["C", 0.6667, 0.1667, 0.4941], ["C", 0.8333, 0.5, 0.4941], ["C", 0.0, 0.8333, 0.4941], ["C", 0.0, 0.3333, 0.4941], ["Si", 0.1667, 0.6667, 0.4512], ["Si", 0.3333, 0.0, 0.4512], ["Si", 0.1667, 0.1667, 0.4512], ["Si", 0.3333, 0.5, 0.4512], ["Si", 0.5, 0.8333, 0.4512], ["Si", 0.5, 0.3333, 0.4512], ["Si", 0.6667, 0.6667, 0.4512], ["Si", 0.8333, 0.0, 0.4512], ["Si", 0.6667, 0.1667, 0.4512], ["Si", 0.8333, 0.5, 0.4512], ["Si", 0.0, 0.8333, 0.4512], ["Si", 0.0, 0.3333, 0.4512], ["C", 1.0, 0.5, 0.437], ["C", 0.1667, 0.8333, 0.437], ["C", 0.0, 0.0, 0.437], ["C", 0.1667, 0.3333, 0.437], ["C", 0.3333, 0.6667, 0.437], ["C", 0.3333, 0.1667, 0.437], ["C", 0.5, 0.5, 0.437], ["C", 0.6667, 0.8333, 0.437], ["C", 0.5, 1.0, 0.437], ["C", 0.6667, 0.3333, 0.437], ["C", 0.8333, 0.6667, 0.437], ["C", 0.8333, 0.1667, 0.437], ["Si", 1.0, 0.5, 0.3939], ["Si", 0.1667, 0.8333, 0.3939], ["Si", 0.0, 0.0, 0.3939], ["Si", 0.1667, 0.3333, 0.3939], ["Si", 0.3333, 0.6667, 0.3939], ["Si", 0.3333, 0.1667, 0.3939], ["Si", 0.5, 0.5, 0.3939], ["Si", 0.6667, 0.8333, 0.3939], ["Si", 0.5, 1.0, 0.3939], ["Si", 0.6667, 0.3333, 0.3939], ["Si", 0.8333, 0.6667, 0.3939], ["Si", 0.8333, 0.1667, 0.3939], ["C", 0.1667, 0.6667, 0.3796], ["C", 0.3333, 0.0, 0.3796], ["C", 0.1667, 0.1667, 0.3796], ["C", 0.3333, 0.5, 0.3796], ["C", 0.5, 0.8333, 0.3796], ["C", 0.5, 0.3333, 0.3796], ["C", 0.6667, 0.6667, 0.3796], ["C", 0.8333, 0.0, 0.3796], ["C", 0.6667, 0.1667, 0.3796], ["C", 0.8333, 0.5, 0.3796], ["C", 0.0, 0.8333, 0.3796], ["C", 0.0, 0.3333, 0.3796], ["H", 0.1667, 0.6667, 0.3553], ["H", 0.3333, 0.0, 0.3553], ["H", 0.1667, 0.1667, 0.3553], ["H", 0.3333, 0.5, 0.3553], ["H", 0.5, 0.8333, 0.3553], ["H", 0.5, 0.3333, 0.3553], ["H", 0.6667, 0.6667, 0.3553], ["H", 0.8333, 0.0, 0.3553], ["H", 0.6667, 0.1667, 0.3553], ["H", 0.8333, 0.5, 0.3553], ["H", 0.0, 0.8333, 0.3553], ["H", 0.0, 0.3333, 0.3553], ["Si", 0.9893, 0.4974, 0.9978], ["Si", 0.1614, 0.8328, 0.9978], ["Si", 0.9967, 0.9965, 0.0012], ["Si", 0.1634, 0.333, 0.999], ["Si", 0.3259, 0.6724, 0.9988], ["Si", 0.3336, 0.1713, 0.9991], ["Si", 0.5006, 0.5141, 0.9974], ["Si", 0.6633, 0.8403, 0.0031], ["Si", 0.4962, 0.0027, 0.9986], ["Si", 0.6621, 0.3332, 0.0022], ["Si", 0.8306, 0.6649, 0.0004], ["Si", 0.8332, 0.1677, 0.999], ["C", 0.1581, 0.6659, 0.0133], ["C", 0.3295, 0.0011, 0.0132], ["C", 0.1653, 0.1667, 0.014], ["C", 0.3303, 0.5042, 0.0124], ["C", 0.4928, 0.8361, 0.0151], ["C", 0.4968, 0.3412, 0.0136], ["C", 0.6662, 0.6715, 0.0144], ["C", 0.8337, 0.0034, 0.0154], ["C", 0.6643, 0.1651, 0.0141], ["C", 0.8283, 0.4993, 0.0154], ["C", 0.9976, 0.8315, 0.0145], ["C", 0.9979, 0.3353, 0.0136], ["Si", 0.1649, 0.6664, 0.0563], ["Si", 0.3325, 0.9998, 0.0564], ["Si", 0.1667, 0.1667, 0.0569], ["Si", 0.3329, 0.5008, 0.0561], ["Si", 0.498, 0.8341, 0.0573], ["Si", 0.499, 0.3354, 0.0567], ["Si", 0.6664, 0.6667, 0.0571], ["Si", 0.8339, 0.0012, 0.0576], ["Si", 0.6663, 0.1656, 0.0569], ["Si", 0.8331, 0.5, 0.0574], ["Si", 0.0, 0.8328, 0.0571], ["Si", 0.9997, 0.334, 0.0565], ["C", 0.1667, 0.5, 0.0714], ["C", 0.3333, 0.8333, 0.0714], ["C", 0.1667, 1.0, 0.0714], ["C", 0.3333, 0.3333, 0.0714], ["C", 0.5, 0.6667, 0.0714], ["C", 0.5, 0.1667, 0.0714], ["C", 0.6667, 0.5, 0.0714], ["C", 0.8333, 0.8333, 0.0714], ["C", 0.6667, 1.0, 0.0714], ["C", 0.8333, 0.3333, 0.0714], ["C", 0.0, 0.6667, 0.0714], ["C", 0.0, 0.1667, 0.0714], ["Si", 0.1667, 0.5, 0.1145], ["Si", 0.3333, 0.8333, 0.1145], ["Si", 0.1667, 1.0, 0.1145], ["Si", 0.3333, 0.3333, 0.1145], ["Si", 0.5, 0.6667, 0.1145], ["Si", 0.5, 0.1667, 0.1145], ["Si", 0.6667, 0.5, 0.1145], ["Si", 0.8333, 0.8333, 0.1145], ["Si", 0.6667, 1.0, 0.1145], ["Si", 0.8333, 0.3333, 0.1145], ["Si", 0.0, 0.6667, 0.1145], ["Si", 0.0, 0.1667, 0.1145], ["C", 0.1667, 0.6667, 0.1288], ["C", 0.3333, 0.0, 0.1288], ["C", 0.1667, 0.1667, 0.1288], ["C", 0.3333, 0.5, 0.1288], ["C", 0.5, 0.8333, 0.1288], ["C", 0.5, 0.3333, 0.1288], ["C", 0.6667, 0.6667, 0.1288], ["C", 0.8333, 0.0, 0.1288], ["C", 0.6667, 0.1667, 0.1288], ["C", 0.8333, 0.5, 0.1288], ["C", 0.0, 0.8333, 0.1288], ["C", 0.0, 0.3333, 0.1288], ["Si", 0.1667, 0.6667, 0.1717], ["Si", 0.3333, 0.0, 0.1717], ["Si", 0.1667, 0.1667, 0.1717], ["Si", 0.3333, 0.5, 0.1717], ["Si", 0.5, 0.8333, 0.1717], ["Si", 0.5, 0.3333, 0.1717], ["Si", 0.6667, 0.6667, 0.1717], ["Si", 0.8333, 0.0, 0.1717], ["Si", 0.6667, 0.1667, 0.1717], ["Si", 0.8333, 0.5, 0.1717], ["Si", 0.0, 0.8333, 0.1717], ["Si", 0.0, 0.3333, 0.1717], ["C", 1.0, 0.5, 0.1859], ["C", 0.1667, 0.8333, 0.1859], ["C", 0.0, 0.0, 0.1859], ["C", 0.1667, 0.3333, 0.1859], ["C", 0.3333, 0.6667, 0.1859], ["C", 0.3333, 0.1667, 0.1859], ["C", 0.5, 0.5, 0.1859], ["C", 0.6667, 0.8333, 0.1859], ["C", 0.5, 1.0, 0.1859], ["C", 0.6667, 0.3333, 0.1859], ["C", 0.8333, 0.6667, 0.1859], ["C", 0.8333, 0.1667, 0.1859], ["Si", 1.0, 0.5, 0.2289], ["Si", 0.1667, 0.8333, 0.2289], ["Si", 0.0, 0.0, 0.2289], ["Si", 0.1667, 0.3333, 0.2289], ["Si", 0.3333, 0.6667, 0.2289], ["Si", 0.3333, 0.1667, 0.2289], ["Si", 0.5, 0.5, 0.2289], ["Si", 0.6667, 0.8333, 0.2289], ["Si", 0.5, 1.0, 0.2289], ["Si", 0.6667, 0.3333, 0.2289], ["Si", 0.8333, 0.6667, 0.2289], ["Si", 0.8333, 0.1667, 0.2289], ["C", 0.1667, 0.6667, 0.2432], ["C", 0.3333, 0.0, 0.2432], ["C", 0.1667, 0.1667, 0.2432], ["C", 0.3333, 0.5, 0.2432], ["C", 0.5, 0.8333, 0.2432], ["C", 0.5, 0.3333, 0.2432], ["C", 0.6667, 0.6667, 0.2432], ["C", 0.8333, 0.0, 0.2432], ["C", 0.6667, 0.1667, 0.2432], ["C", 0.8333, 0.5, 0.2432], ["C", 0.0, 0.8333, 0.2432], ["C", 0.0, 0.3333, 0.2432], ["H", 0.1667, 0.6667, 0.2676], ["H", 0.3333, 0.0, 0.2676], ["H", 0.1667, 0.1667, 0.2676], ["H", 0.3333, 0.5, 0.2676], ["H", 0.5, 0.8333, 0.2676], ["H", 0.5, 0.3333, 0.2676], ["H", 0.6667, 0.6667, 0.2676], ["H", 0.8333, 0.0, 0.2676], ["H", 0.6667, 0.1667, 0.2676], ["H", 0.8333, 0.5, 0.2676], ["H", 0.0, 0.8333, 0.2676], ["H", 0.0, 0.3333, 0.2676], ["O", 0.4783, 0.7654, 0.9141], ["Zr", 0.9571, 0.1149, 0.6927], ["O", 0.601, 0.3552, 0.7831], ["O", 0.1524, 0.8302, 0.9601], ["O", 0.1921, 0.8702, 0.7272], ["O", 0.3593, 0.8193, 0.7758], ["Zr", 0.3819, 0.6526, 0.7909], ["Zr", 0.729, 0.9562, 0.8168], ["O", 0.5186, 0.9991, 0.6633], ["O", 0.7475, 0.7962, 0.922], ["O", 0.8166, 0.6581, 0.6625], ["O", 0.5298, 0.7826, 0.8264], ["O", 0.5119, 0.9774, 0.726], ["O", 0.1074, 0.7638, 0.9009], ["O", 0.944, 0.2753, 0.7752], ["O", 0.9738, 0.2662, 0.8387], ["O", 0.9622, 0.9123, 0.7087], ["Zr", 0.001, 0.157, 0.9369], ["O", 0.4584, 0.1301, 0.8411], ["Zr", 0.1482, 0.0559, 0.8032], ["O", 0.214, 0.6, 0.8952], ["Ge", 0.0495, 0.5856, 0.8824], ["O", 0.9516, 0.0851, 0.7442], ["O", 0.0215, 0.0227, 0.6587], ["O", 0.0247, 0.3282, 0.7115], ["O", 0.9423, 0.0201, 0.8163], ["O", 0.4854, 0.0125, 0.9605], ["Zr", 0.8538, 0.8346, 0.7475], ["O", 0.2623, 0.5594, 0.8301], ["O", 0.5136, 0.5546, 0.9602], ["O", 0.1727, 0.8535, 0.6608], ["O", 0.3711, 0.8581, 0.8731], ["Ge", 0.5883, 0.5189, 0.8047], ["O", 0.6505, 0.7242, 0.7124], ["O", 0.6683, 0.091, 0.7963], ["O", 0.1749, 0.1776, 0.7102], ["O", 0.1901, 0.4983, 0.7733], ["Ge", 0.704, 0.6062, 0.6948], ["O", 0.1948, 0.3542, 0.6609], ["O", 0.9329, 0.5227, 0.7859], ["O", 0.4917, 0.5637, 0.7769], ["Zr", 0.38, 0.3325, 0.6934], ["Zr", 0.972, 0.8177, 0.9307], ["O", 0.1857, 0.1175, 0.8507], ["Zr", 0.549, 0.8342, 0.6929], ["Zr", 0.1879, 0.5107, 0.69], ["O", 0.2083, 0.2472, 0.7856], ["Zr", 0.7702, 0.4706, 0.7541], ["O", 0.1548, 0.3119, 0.9624], ["O", 0.7663, 0.637, 0.7814], ["O", 0.957, 0.4862, 0.9618], ["O", 0.8356, 0.709, 0.8411], ["Zr", 0.3952, 0.682, 0.8659], ["O", 0.3482, 0.1802, 0.9619], ["Ge", 0.4777, 0.1616, 0.9392], ["O", 0.7786, 0.9396, 0.863], ["O", 0.7424, 0.0245, 0.7084], ["O", 0.8338, 0.6568, 0.9634], ["O", 0.8402, 0.6408, 0.725], ["O", 0.5119, 0.5004, 0.6616], ["O", 0.8309, 0.634, 0.9044], ["O", 0.3235, 0.0647, 0.7813], ["O", 0.3212, 0.1702, 0.659], ["O", 0.3318, 0.7075, 0.7156], ["O", 0.3243, 0.6965, 0.9625], ["O", 0.0198, 0.5769, 0.8426], ["O", 0.9105, 0.4346, 0.8991], ["Zr", 0.1713, 0.9862, 0.6936], ["O", 0.723, 0.2676, 0.7354], ["O", 0.3481, 0.0214, 0.9133], ["O", 0.1517, 0.8752, 0.8304], ["O", 0.3107, 0.4471, 0.718], ["O", 0.9928, 0.9832, 0.964], ["Zr", 0.9996, 0.1145, 0.8628], ["O", 0.6703, 0.8407, 0.6583], ["Zr", 0.2907, 0.9927, 0.8652], ["Zr", 0.5885, 0.1749, 0.6974], ["O", 0.3607, 0.6736, 0.6605], ["O", 0.5972, 0.2872, 0.9131], ["O", 0.7203, 0.8969, 0.772], ["O", 0.5973, 0.4297, 0.7117], ["O", 0.5305, 0.6074, 0.8754], ["Zr", 0.79, 0.4547, 0.9305], ["O", 0.6499, 0.3194, 0.9658], ["O", 0.4039, 0.1529, 0.7094], ["O", 0.0406, 0.514, 0.6614], ["O", 0.0266, 0.2428, 0.8979], ["Zr", 0.3077, 0.8064, 0.925], ["O", 0.0122, 0.8686, 0.7781], ["O", 0.6571, 0.3096, 0.6613], ["O", 0.0094, 0.9877, 0.9045], ["Ge", 0.333, 0.848, 0.7381], ["Zr", 0.5093, 0.1485, 0.7983], ["Zr", 0.7764, 0.111, 0.753], ["O", 0.652, 0.8608, 0.9672], ["Zr", 0.9655, 0.7063, 0.8111], ["O", 0.8601, 0.1724, 0.6595], ["Zr", 0.7374, 0.7331, 0.8771], ["Zr", 0.0433, 0.427, 0.8104], ["O", 0.8454, 0.1615, 0.9622], ["Zr", 0.1379, 0.3042, 0.7499], ["Ge", 0.5786, 0.7245, 0.9401]]}, "structure_after_r2scan": {"lattice_angstrom": [[9.228, 5.328, 0.0], [-9.228, 5.328, 0.0], [0.0, 0.0, 43.998]], "sites_fractional": [["Si", 0.0086, 0.5009, 0.6243], ["Si", 0.17, 0.8339, 0.6234], ["Si", 0.0047, 0.0014, 0.6213], ["Si", 0.1743, 0.3351, 0.6225], ["Si", 0.3417, 0.6678, 0.6227], ["Si", 0.3331, 0.1656, 0.6217], ["Si", 0.5065, 0.5007, 0.6237], ["Si", 0.6716, 0.8344, 0.6215], ["Si", 0.5052, 0.9978, 0.624], ["Si", 0.668, 0.3271, 0.6243], ["Si", 0.8326, 0.6636, 0.6241], ["Si", 0.841, 0.1669, 0.6225], ["C", 0.1727, 0.6682, 0.6094], ["C", 0.3384, 0.0002, 0.6093], ["C", 0.1697, 0.1681, 0.6073], ["C", 0.3401, 0.5008, 0.6087], ["C", 0.5041, 0.834, 0.6083], ["C", 0.5037, 0.3329, 0.6094], ["C", 0.6695, 0.6658, 0.6088], ["C", 0.8375, 0.9998, 0.6078], ["C", 0.6708, 0.1643, 0.6093], ["C", 0.8367, 0.4975, 0.6109], ["C", 0.0008, 0.8305, 0.6093], ["C", 0.0065, 0.3351, 0.6088], ["Si", 0.1677, 0.667, 0.5662], ["Si", 0.3346, 0.9999, 0.566], ["Si", 0.167, 0.1673, 0.5651], ["Si", 0.3348, 0.5001, 0.5658], ["Si", 0.5002, 0.8338, 0.5656], ["Si", 0.5007, 0.3335, 0.5661], ["Si", 0.6669, 0.6661, 0.5658], ["Si", 0.834, 1.0, 0.5653], ["Si", 0.667, 0.1659, 0.5661], ["Si", 0.834, 0.4992, 0.5667], ["Si", 0.9995, 0.8322, 0.566], ["Si", 0.0013, 0.3338, 0.5659], ["C", 0.1667, 0.5, 0.5514], ["C", 0.3333, 0.8333, 0.5514], ["C", 0.1667, 1.0, 0.5514], ["C", 0.3333, 0.3333, 0.5514], ["C", 0.5, 0.6667, 0.5514], ["C", 0.5, 0.1667, 0.5514], ["C", 0.6667, 0.5, 0.5514], ["C", 0.8333, 0.8333, 0.5514], ["C", 0.6667, 1.0, 0.5514], ["C", 0.8333, 0.3333, 0.5514], ["C", 0.0, 0.6667, 0.5514], ["C", 0.0, 0.1667, 0.5514], ["Si", 0.1667, 0.5, 0.5084], ["Si", 0.3333, 0.8333, 0.5084], ["Si", 0.1667, 1.0, 0.5084], ["Si", 0.3333, 0.3333, 0.5084], ["Si", 0.5, 0.6667, 0.5084], ["Si", 0.5, 0.1667, 0.5084], ["Si", 0.6667, 0.5, 0.5084], ["Si", 0.8333, 0.8333, 0.5084], ["Si", 0.6667, 1.0, 0.5084], ["Si", 0.8333, 0.3333, 0.5084], ["Si", 0.0, 0.6667, 0.5084], ["Si", 0.0, 0.1667, 0.5084], ["C", 0.1667, 0.6667, 0.4941], ["C", 0.3333, 0.0, 0.4941], ["C", 0.1667, 0.1667, 0.4941], ["C", 0.3333, 0.5, 0.4941], ["C", 0.5, 0.8333, 0.4941], ["C", 0.5, 0.3333, 0.4941], ["C", 0.6667, 0.6667, 0.4941], ["C", 0.8333, 0.0, 0.4941], ["C", 0.6667, 0.1667, 0.4941], ["C", 0.8333, 0.5, 0.4941], ["C", 0.0, 0.8333, 0.4941], ["C", 0.0, 0.3333, 0.4941], ["Si", 0.1667, 0.6667, 0.4512], ["Si", 0.3333, 0.0, 0.4512], ["Si", 0.1667, 0.1667, 0.4512], ["Si", 0.3333, 0.5, 0.4512], ["Si", 0.5, 0.8333, 0.4512], ["Si", 0.5, 0.3333, 0.4512], ["Si", 0.6667, 0.6667, 0.4512], ["Si", 0.8333, 0.0, 0.4512], ["Si", 0.6667, 0.1667, 0.4512], ["Si", 0.8333, 0.5, 0.4512], ["Si", 0.0, 0.8333, 0.4512], ["Si", 0.0, 0.3333, 0.4512], ["C", 1.0, 0.5, 0.437], ["C", 0.1667, 0.8333, 0.437], ["C", 0.0, 0.0, 0.437], ["C", 0.1667, 0.3333, 0.437], ["C", 0.3333, 0.6667, 0.437], ["C", 0.3333, 0.1667, 0.437], ["C", 0.5, 0.5, 0.437], ["C", 0.6667, 0.8333, 0.437], ["C", 0.5, 1.0, 0.437], ["C", 0.6667, 0.3333, 0.437], ["C", 0.8333, 0.6667, 0.437], ["C", 0.8333, 0.1667, 0.437], ["Si", 1.0, 0.5, 0.3939], ["Si", 0.1667, 0.8333, 0.3939], ["Si", 0.0, 0.0, 0.3939], ["Si", 0.1667, 0.3333, 0.3939], ["Si", 0.3333, 0.6667, 0.3939], ["Si", 0.3333, 0.1667, 0.3939], ["Si", 0.5, 0.5, 0.3939], ["Si", 0.6667, 0.8333, 0.3939], ["Si", 0.5, 1.0, 0.3939], ["Si", 0.6667, 0.3333, 0.3939], ["Si", 0.8333, 0.6667, 0.3939], ["Si", 0.8333, 0.1667, 0.3939], ["C", 0.1667, 0.6667, 0.3796], ["C", 0.3333, 0.0, 0.3796], ["C", 0.1667, 0.1667, 0.3796], ["C", 0.3333, 0.5, 0.3796], ["C", 0.5, 0.8333, 0.3796], ["C", 0.5, 0.3333, 0.3796], ["C", 0.6667, 0.6667, 0.3796], ["C", 0.8333, 0.0, 0.3796], ["C", 0.6667, 0.1667, 0.3796], ["C", 0.8333, 0.5, 0.3796], ["C", 0.0, 0.8333, 0.3796], ["C", 0.0, 0.3333, 0.3796], ["H", 0.1667, 0.6667, 0.3553], ["H", 0.3333, 0.0, 0.3553], ["H", 0.1667, 0.1667, 0.3553], ["H", 0.3333, 0.5, 0.3553], ["H", 0.5, 0.8333, 0.3553], ["H", 0.5, 0.3333, 0.3553], ["H", 0.6667, 0.6667, 0.3553], ["H", 0.8333, 0.0, 0.3553], ["H", 0.6667, 0.1667, 0.3553], ["H", 0.8333, 0.5, 0.3553], ["H", 0.0, 0.8333, 0.3553], ["H", 0.0, 0.3333, 0.3553], ["Si", 0.9889, 0.4956, 0.9985], ["Si", 0.1608, 0.831, 0.9985], ["Si", 0.996, 0.9957, 0.9997], ["Si", 0.1641, 0.3349, 0.0], ["Si", 0.3258, 0.6692, 0.9997], ["Si", 0.3327, 0.1698, 0.9992], ["Si", 0.4999, 0.5104, 0.998], ["Si", 0.6629, 0.838, 0.0023], ["Si", 0.4946, 0.9998, 0.9992], ["Si", 0.6601, 0.3312, 0.0024], ["Si", 0.829, 0.6622, 1.0], ["Si", 0.8299, 0.1677, 0.0003], ["C", 0.1581, 0.6644, 0.0133], ["C", 0.3287, 0.9998, 0.0132], ["C", 0.1638, 0.1656, 0.0131], ["C", 0.331, 0.5031, 0.0129], ["C", 0.4938, 0.8345, 0.0146], ["C", 0.4956, 0.3389, 0.0137], ["C", 0.6659, 0.6699, 0.014], ["C", 0.833, 0.0021, 0.0145], ["C", 0.6618, 0.1637, 0.0144], ["C", 0.8273, 0.4978, 0.0151], ["C", 0.9961, 0.831, 0.0135], ["C", 0.9971, 0.3342, 0.0141], ["Si", 0.1647, 0.666, 0.0566], ["Si", 0.3323, 0.9995, 0.0567], ["Si", 0.1662, 0.1661, 0.0568], ["Si", 0.3331, 0.5005, 0.0566], ["Si", 0.4984, 0.8338, 0.0574], ["Si", 0.4989, 0.3351, 0.0569], ["Si", 0.6665, 0.6665, 0.0571], ["Si", 0.834, 0.0007, 0.0574], ["Si", 0.6658, 0.1654, 0.0573], ["Si", 0.8327, 0.4998, 0.0575], ["Si", 0.9995, 0.8329, 0.0569], ["Si", 0.9996, 0.3339, 0.057], ["C", 0.1667, 0.5, 0.0714], ["C", 0.3333, 0.8333, 0.0714], ["C", 0.1667, 1.0, 0.0714], ["C", 0.3333, 0.3333, 0.0714], ["C", 0.5, 0.6667, 0.0714], ["C", 0.5, 0.1667, 0.0714], ["C", 0.6667, 0.5, 0.0714], ["C", 0.8333, 0.8333, 0.0714], ["C", 0.6667, 1.0, 0.0714], ["C", 0.8333, 0.3333, 0.0714], ["C", 0.0, 0.6667, 0.0714], ["C", 0.0, 0.1667, 0.0714], ["Si", 0.1667, 0.5, 0.1145], ["Si", 0.3333, 0.8333, 0.1145], ["Si", 0.1667, 1.0, 0.1145], ["Si", 0.3333, 0.3333, 0.1145], ["Si", 0.5, 0.6667, 0.1145], ["Si", 0.5, 0.1667, 0.1145], ["Si", 0.6667, 0.5, 0.1145], ["Si", 0.8333, 0.8333, 0.1145], ["Si", 0.6667, 1.0, 0.1145], ["Si", 0.8333, 0.3333, 0.1145], ["Si", 0.0, 0.6667, 0.1145], ["Si", 0.0, 0.1667, 0.1145], ["C", 0.1667, 0.6667, 0.1288], ["C", 0.3333, 0.0, 0.1288], ["C", 0.1667, 0.1667, 0.1288], ["C", 0.3333, 0.5, 0.1288], ["C", 0.5, 0.8333, 0.1288], ["C", 0.5, 0.3333, 0.1288], ["C", 0.6667, 0.6667, 0.1288], ["C", 0.8333, 0.0, 0.1288], ["C", 0.6667, 0.1667, 0.1288], ["C", 0.8333, 0.5, 0.1288], ["C", 0.0, 0.8333, 0.1288], ["C", 0.0, 0.3333, 0.1288], ["Si", 0.1667, 0.6667, 0.1717], ["Si", 0.3333, 0.0, 0.1717], ["Si", 0.1667, 0.1667, 0.1717], ["Si", 0.3333, 0.5, 0.1717], ["Si", 0.5, 0.8333, 0.1717], ["Si", 0.5, 0.3333, 0.1717], ["Si", 0.6667, 0.6667, 0.1717], ["Si", 0.8333, 0.0, 0.1717], ["Si", 0.6667, 0.1667, 0.1717], ["Si", 0.8333, 0.5, 0.1717], ["Si", 0.0, 0.8333, 0.1717], ["Si", 0.0, 0.3333, 0.1717], ["C", 1.0, 0.5, 0.1859], ["C", 0.1667, 0.8333, 0.1859], ["C", 0.0, 0.0, 0.1859], ["C", 0.1667, 0.3333, 0.1859], ["C", 0.3333, 0.6667, 0.1859], ["C", 0.3333, 0.1667, 0.1859], ["C", 0.5, 0.5, 0.1859], ["C", 0.6667, 0.8333, 0.1859], ["C", 0.5, 1.0, 0.1859], ["C", 0.6667, 0.3333, 0.1859], ["C", 0.8333, 0.6667, 0.1859], ["C", 0.8333, 0.1667, 0.1859], ["Si", 1.0, 0.5, 0.2289], ["Si", 0.1667, 0.8333, 0.2289], ["Si", 0.0, 0.0, 0.2289], ["Si", 0.1667, 0.3333, 0.2289], ["Si", 0.3333, 0.6667, 0.2289], ["Si", 0.3333, 0.1667, 0.2289], ["Si", 0.5, 0.5, 0.2289], ["Si", 0.6667, 0.8333, 0.2289], ["Si", 0.5, 1.0, 0.2289], ["Si", 0.6667, 0.3333, 0.2289], ["Si", 0.8333, 0.6667, 0.2289], ["Si", 0.8333, 0.1667, 0.2289], ["C", 0.1667, 0.6667, 0.2432], ["C", 0.3333, 0.0, 0.2432], ["C", 0.1667, 0.1667, 0.2432], ["C", 0.3333, 0.5, 0.2432], ["C", 0.5, 0.8333, 0.2432], ["C", 0.5, 0.3333, 0.2432], ["C", 0.6667, 0.6667, 0.2432], ["C", 0.8333, 0.0, 0.2432], ["C", 0.6667, 0.1667, 0.2432], ["C", 0.8333, 0.5, 0.2432], ["C", 0.0, 0.8333, 0.2432], ["C", 0.0, 0.3333, 0.2432], ["H", 0.1667, 0.6667, 0.2676], ["H", 0.3333, 0.0, 0.2676], ["H", 0.1667, 0.1667, 0.2676], ["H", 0.3333, 0.5, 0.2676], ["H", 0.5, 0.8333, 0.2676], ["H", 0.5, 0.3333, 0.2676], ["H", 0.6667, 0.6667, 0.2676], ["H", 0.8333, 0.0, 0.2676], ["H", 0.6667, 0.1667, 0.2676], ["H", 0.8333, 0.5, 0.2676], ["H", 0.0, 0.8333, 0.2676], ["H", 0.0, 0.3333, 0.2676], ["O", 0.4743, 0.7479, 0.9143], ["Zr", 0.944, 0.0996, 0.6911], ["O", 0.6188, 0.354, 0.7942], ["O", 0.151, 0.8254, 0.9604], ["O", 0.1891, 0.8641, 0.7269], ["O", 0.3318, 0.7814, 0.7751], ["Zr", 0.3686, 0.6321, 0.7939], ["Zr", 0.7222, 0.9333, 0.8162], ["O", 0.5128, 0.9881, 0.6627], ["O", 0.7459, 0.7764, 0.9197], ["O", 0.8167, 0.6531, 0.6616], ["O", 0.5188, 0.7716, 0.8272], ["O", 0.5034, 0.9588, 0.7267], ["O", 0.1022, 0.7156, 0.9055], ["O", 0.9287, 0.2521, 0.7748], ["O", 0.9713, 0.2319, 0.8372], ["O", 0.9553, 0.8961, 0.7071], ["Zr", 0.9975, 0.1691, 0.9411], ["O", 0.439, 0.0927, 0.8491], ["Zr", 0.1451, 0.024, 0.8006], ["O", 0.2028, 0.5437, 0.891], ["Ge", 0.0423, 0.5451, 0.8832], ["O", 0.9317, 0.0608, 0.7427], ["O", 0.0181, 0.0154, 0.6582], ["O", 0.0167, 0.3137, 0.711], ["O", 0.9334, 0.978, 0.8151], ["O", 0.4802, 0.0022, 0.9603], ["Zr", 0.8467, 0.821, 0.7444], ["O", 0.2463, 0.5537, 0.8308], ["O", 0.5131, 0.5453, 0.9601], ["O", 0.172, 0.8461, 0.6602], ["O", 0.3449, 0.8275, 0.8763], ["Ge", 0.626, 0.5198, 0.8024], ["O", 0.6505, 0.7122, 0.7125], ["O", 0.6585, 0.0713, 0.798], ["O", 0.1636, 0.1637, 0.709], ["O", 0.1856, 0.4619, 0.7764], ["Ge", 0.6924, 0.59, 0.6917], ["O", 0.1968, 0.3491, 0.6605], ["O", 0.9344, 0.512, 0.7831], ["O", 0.4728, 0.5188, 0.794], ["Zr", 0.3716, 0.3197, 0.6932], ["Zr", 0.975, 0.7963, 0.9303], ["O", 0.1884, 0.0994, 0.8459], ["Zr", 0.538, 0.8197, 0.6914], ["Zr", 0.1804, 0.498, 0.6887], ["O", 0.1974, 0.2005, 0.779], ["Zr", 0.7713, 0.4556, 0.7488], ["O", 0.1581, 0.3253, 0.9627], ["O", 0.7512, 0.6167, 0.7736], ["O", 0.9579, 0.4807, 0.962], ["O", 0.7547, 0.6165, 0.8321], ["Zr", 0.3886, 0.6655, 0.868], ["O", 0.345, 0.176, 0.9617], ["Ge", 0.4706, 0.1508, 0.9397], ["O", 0.7757, 0.9031, 0.861], ["O", 0.7299, 0.0134, 0.7074], ["O", 0.8333, 0.6506, 0.9624], ["O", 0.8429, 0.6193, 0.721], ["O", 0.5157, 0.4976, 0.6626], ["O", 0.8296, 0.6064, 0.9027], ["O", 0.3397, 0.0443, 0.7872], ["O", 0.3165, 0.1631, 0.6587], ["O", 0.3202, 0.6916, 0.7149], ["O", 0.3239, 0.6874, 0.963], ["O", 0.9905, 0.538, 0.8437], ["O", 0.903, 0.3944, 0.9005], ["Zr", 0.1669, 0.9759, 0.6919], ["O", 0.7112, 0.2504, 0.7349], ["O", 0.3326, 0.0067, 0.9145], ["O", 0.1196, 0.8329, 0.832], ["O", 0.3024, 0.4315, 0.7191], ["O", 0.9936, 0.9881, 0.9608], ["Zr", 0.9969, 0.075, 0.8608], ["O", 0.6688, 0.8353, 0.6584], ["Zr", 0.2507, 0.956, 0.8696], ["Zr", 0.5798, 0.1578, 0.6955], ["O", 0.3588, 0.6666, 0.6602], ["O", 0.5953, 0.2653, 0.9129], ["O", 0.7061, 0.8731, 0.7717], ["O", 0.5906, 0.4191, 0.7126], ["O", 0.5316, 0.5908, 0.8742], ["Zr", 0.7895, 0.4328, 0.9314], ["O", 0.6445, 0.3131, 0.9658], ["O", 0.3976, 0.1404, 0.7083], ["O", 0.0367, 0.5054, 0.6611], ["O", 0.0153, 0.1838, 0.8981], ["Zr", 0.3124, 0.8024, 0.9281], ["O", 0.0041, 0.8341, 0.7766], ["O", 0.6512, 0.3017, 0.6614], ["O", 0.0214, 0.9141, 0.8909], ["Ge", 0.323, 0.8311, 0.738], ["Zr", 0.5145, 0.1381, 0.8087], ["Zr", 0.7577, 0.0881, 0.7525], ["O", 0.6565, 0.8543, 0.9658], ["Zr", 0.9552, 0.677, 0.8095], ["O", 0.8555, 0.1664, 0.6591], ["Zr", 0.7371, 0.703, 0.8769], ["Zr", 0.0301, 0.3985, 0.8107], ["O", 0.8348, 0.1658, 0.9628], ["Zr", 0.1242, 0.281, 0.7481], ["Ge", 0.5813, 0.7131, 0.9401]]}, "definitions": "The barrier for holes is the channel's valence edge less the insulator's, and that for electrons is the insulator's conduction edge less the channel's. By our own rule, the glass's valence edge passes over one filled level for every 20 anions, which in oxides usually puts it 0.2 to 0.7 eV under the highest, and with nitrogen can put it further. Its conduction edge passes over up to as many empty levels that are spread over fewer than ten atoms.", "run_times": ["r²SCAN and HSE06 on the channel's crystal (8 atoms): 8 s on 16 vCPUs (Intel Xeon).", "melt, quench and vibrations of the glass with PET-MAD, 6 runs (105 atoms): 1,757 to 3,074 s each on 4 vCPUs (AMD EPYC).", "r²SCAN relaxation of the glass in the DFT code, 6 runs (105 atoms): 167 to 438 s each on 16 vCPUs (AMD EPYC, Intel Xeon).", "levels of the glass in the DFT code, once with HSE06 and twice with dielectric-dependent PBE0, 6 runs (105 atoms): 314 to 462 s each on 16 vCPUs (AMD EPYC, Intel Xeon).", "melt and quench of the insulator on the channel with PET-MAD, 10 runs (270 atoms): 740 to 2,400 s each on 16 vCPUs (AMD EPYC, Intel Xeon).", "r²SCAN relaxation of the stack in the DFT code, 10 runs (366 atoms): 215 to 810 s each on 16 vCPUs (AMD EPYC, Intel Xeon)."]}